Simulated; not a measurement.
{"formula": "V2FeRh3", "space_group": "Cmmm", "property": "magnetocrystalline anisotropy and orbital moments", "method": {"name": "r²SCAN with spin–orbit coupling, in the projected form, by second variation, summed by tetrahedra", "program": "dft", "known_error": "On 20 ferromagnetic metals in our tests, given their measured structures and orders, it had the measured easy direction for 16 and the anisotropy constant within a factor of two for 10, but another order can reverse its sign. r²SCAN has no unique form for spins that can tilt. On 60 random magnets with small cells, in the DFT code but with smearing, older PAW data and coarser k-meshes, the spin–orbit part in its multicollinear form, which we trust less, differed from the projected form's by a median of 21%, and had the other sign for 6. In the projected form, second variation came within 10% of self-consistent runs for 56 of the 58 of those that had both."}, "notes": ["In the calculated order, spins are opposed in all of the Fe–V pairs at 2.69 Å and in none of the V–V pairs at 2.80 Å. The real crystal's pattern can be another.", "The anisotropy is for 0 K, and includes the dipolar energy. We haven't tested the orbital moments against measurements.", "An element's sites are numbered as they come in the structure.", "The remaining notes are on the crystal's structure and ground state.", "r²SCAN can give a metal moments that are too large, or that the real one lacks, and can choose the wrong order."], "structure": {"cell": {"a": 3.846, "b": 11.604, "c": 3.59}, "sites": [["V", "4i", 0, 0.3378, 0], ["Fe", "2a", 0, 0, 0], ["Rh", "2c", 0.5, 0, 0.5], ["Rh", "4j", 0, 0.1667, 0.5]], "relaxed_in": "r²SCAN", "starting_structure": "a calculated one from the Alexandria database"}, "values": {"anisotropy_constant_MJ_per_m3": 0.57, "anisotropy_energy_meV_per_magnetic_atom": 0.094, "easy_axis": "b", "hard_axis": "a", "direction_is_clear_of_the_k_point_error": true, "spin_magnetisation_T": 0.09, "orbital_moments_μB": {"spins along b": {"V": -0.017, "Fe": 0.051, "Rh1": 0.019, "Rh2": 0.017}, "spins along c": {"V": -0.008, "Fe": 0.052, "Rh1": 0.02, "Rh2": 0.009}}}, "ground_state": {"method": "r²SCAN", "program": "dft", "energy_above_hull_meV_per_atom": 0, "magnetic_order": "ferrimagnetic"}, "notes_on_the_results": {"notes": ["Spin–orbit coupling is added to the collinear state by second variation. In r²SCAN the spin moments within atomic spheres are V −1.25, Fe 3.00, Rh1 0.26, Rh2 0.17 μB. The magnetic atoms are taken to be those of V and Fe.", "The easiest direction is b. Spins along c cost 0.094 meV per magnetic atom more, and along a, the hardest, 0.129. The barrier between the first two is K = 0.57 MJ/m³, to within about 0.04 from the k-points and how they are summed.", "In meV per magnetic atom, the energy along c less that along b is made of +0.125 from spin–orbit coupling in second variation with smearing, +0.000 from removing the smearing and −0.031 from the dipolar fields between the atoms (without a sample's shape). Half the change in each element's spin–orbit energy is V −0.004, Fe +0.024, Rh +0.105. That splits what two elements cause together equally between them, and would add up to the first part if second order were exact.", "Orbital moments are means over a site's atoms, projected on orthogonalised (Löwdin) atomic orbitals, in second variation, and positive where parallel to the atom's spin.", "The anisotropy field 2|K|/M would be 16.1 T and the hardness 9.55, but no field, magnetic hardness or energy product is given as a value where μ₀M is under 0.2 T.", "The dipolar part is summed over the spin density of the run without spin–orbit coupling. It leaves out each atom's field on itself, taking an atom to be all the points that lie nearest to it.", "In its projected form, r²SCAN sees the spin density only along the direction that is being tested, so a tilt of the spins away from that direction has no exchange field.", "The finest k-mesh has 5,280 points. The directions' energies are summed on it by tetrahedra, which have no smearing but converge more slowly with the k-mesh. The density, the spin and orbital moments and the elements' shares have a Gaussian smearing of 0.1 eV. The PAW data and the cutoff, of 561 eV, are the defaults of the DFT code."]}, "run_times": {"this_property": ["r²SCAN single point (6 atoms, 660 k-points, spin-polarised): 17 s on 4 vCPUs (Intel Xeon).", "NumPy and SciPy, dipolar sum over the spin density: 2 s on 4 vCPUs (Intel Xeon).", "r²SCAN single point with force-theorem magnetic anisotropy, continued from the converged state (6 atoms, 660 k-points, 5,280-point k-mesh for the non-self-consistent bands, spin-polarised): 2.5 min on 4 vCPUs (Intel Xeon).", "Together these used 11 vCPU-minutes."]}}